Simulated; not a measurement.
{"formula": "C18H20N6O10", "space_group": "C2", "property": "orbital make-up of the electronic states", "method": {"name": "r²SCAN+rVV10, with Löwdin's projections of the states", "program": "our DFT code", "known_error": "In our tests on 61 crystals, our DFT code and VASP agreed within 0.05 eV on a centre and 1 point on a share nine times in ten, but another choice of orbitals often changes a share by 10 to 60% of itself, and typically moves a centre by 0.1 eV, or by 0.3 for an early metal's d and 0.7 for a metal's p."}, "notes": ["Our DFT code projects the states on free atoms' orbitals, made orthogonal by Löwdin's method, and our own script averages over energy, so counts and shares are approximate.", "A shell's centre is the mean energy of the middle 80% of its filled states, over all its element's atoms, and its marks are the means around their 10% and 90% points. Its count includes its share of the bonds, so a formally empty shell has one too.", "Energies are from the valence-band top, and states are counted down to −12 eV. A shell may have gaps between its marks, so its centre is a mean and needn't be a level. Weight in a distant band can pull a mark far out, and the centre too.", "The shares of the highest filled and the lowest empty state are means over any states that are degenerate with them. Those within 0.3 eV can differ, since a flatter band nearby can outweigh that state.", "The rest of the states lies in shells that aren't named, such as most elements' outer s, or in no orbital, as between the atoms.", "The remaining notes are on the crystal's structure and ground state.", "In a crystal of molecules, the gap in r²SCAN+rVV10 was typically 35 to 45% narrower than by G₀W₀ in our tests."], "caution": "Some of these results are doubtful; see the notes after them.", "structure": {"cell": {"a": 15.534, "b": 4.926, "c": 14.361, "beta": 116.45}, "sites": [["C", "4c", 0.0148, 0, 0.0597], ["C", "4c", 0.0224, 0.7002, 0.7391], ["C", "4c", 0.0288, 0.096, 0.6423], ["C", "4c", 0.0688, 0.1378, 0.3921], ["C", "4c", 0.0751, 0.7371, 0.2961], ["C", "4c", 0.0757, 0.8803, 0.7096], ["C", "4c", 0.1188, 0.9597, 0.3591], ["C", "4c", 0.122, 0.9521, 0.1144], ["C", "4c", 0.179, 0.8578, 0.7486], ["H", "4c", 0.0184, 0.8195, 0.9251], ["H", "4c", 0.0577, 0.5324, 0.7906], ["H", "4c", 0.0703, 0.2331, 0.619], ["H", "4c", 0.0783, 0.2493, 0.9273], ["H", "4c", 0.106, 0.3044, 0.4432], ["H", "4c", 0.1171, 0.5997, 0.2741], ["H", "4c", 0.1452, 0.361, 0.1472], ["H", "4c", 0.2094, 0.3451, 0.893], ["H", "4c", 0.2155, 1.023, 0.7303], ["H", "4c", 0.2378, 0.124, 0.9777], ["O", "4c", 0.0087, 0.2417, 0.9057], ["O", "4c", 0.1562, 0.7269, 0.1143], ["O", "4c", 0.1994, 0.2892, 0.9527], ["O", "4c", 0.2328, 0.3309, 0.6259], ["O", "4c", 0.2463, 0.7317, 0.5723], ["N", "4c", 0.1764, 0.1727, 0.1586], ["N", "4c", 0.2201, 1.0104, 0.3895], ["N", "4c", 0.226, 0.6541, 0.8039]], "relaxed_in": "r²SCAN+rVV10", "starting_structure": "a measured one from the Crystallography Open Database"}, "values": {"filled_shells": {"C 2p": {"electrons_per_atom": 2.6, "centre_eV": -5.06, "lower_mark_eV": -9.5, "upper_mark_eV": -1.2}, "H 1s": {"electrons_per_atom": 0.6, "centre_eV": -6.3, "lower_mark_eV": -10.0, "upper_mark_eV": -2.6}, "O 2p": {"electrons_per_atom": 4.6, "centre_eV": -3.69, "lower_mark_eV": -8.0, "upper_mark_eV": -1.0}, "N 2p": {"electrons_per_atom": 2.9, "centre_eV": -5.86, "lower_mark_eV": -10.0, "upper_mark_eV": -0.9}}, "shares_within_0.3_eV_of_the_valence_band_top_percent": {"C 2p": 36, "N 2p": 31, "O 2p": 29, "H 1s": 1, "the rest": 2}, "shares_within_0.3_eV_of_the_conduction_band_bottom_percent": {"O 2p": 35, "C 2p": 34, "N 2p": 28, "the rest": 2}, "shares_of_the_highest_filled_state_percent": {"C 2p": 41, "N 2p": 41, "O 2p": 15, "H 1s": 1, "the rest": 2}, "shares_of_the_lowest_empty_state_percent": {"C 2p": 38, "O 2p": 33, "N 2p": 26, "the rest": 3}}, "ground_state": {"method": "r²SCAN+rVV10", "program": "our DFT code", "energy_above_hull_meV_per_atom": 353, "magnetic_order": "none"}, "notes_on_the_results": {"notes": ["What a shell has below the lowest energy that is counted, as in the 2s bands of N, O and F, is left out, so its count can be short. That limit may run through a band here, so the marks and centres of H 1s may depend on it.", "The remaining notes are on the crystal's structure and ground state.", "Its volume ends 9% smaller and its cell's c ends 6% shorter than in the measured structure from which it began. The calculation leaves out thermal and zero-point expansion."]}, "run_times": {"this_property": ["Our DFT code, r²SCAN+rVV10 single point with density of states (54 atoms, 6×6×6 k-mesh, 12×12×12 k-mesh for the density of states): 19 min on 16 vCPUs (Intel Xeon)."]}}